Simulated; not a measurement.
{"formula": "Nd4Os6O19", "space_group": "I23", "property": "electric field gradients and quadrupole couplings", "method": {"name": "r²SCAN", "program": "our DFT code", "known_error": "These runs use our DFT code's usual PAW data, as the ground state did."}, "notes": ["The gradients are for atoms at rest. Vzz is the tensor's principal value of largest size. A coupling is the size of eQVzz/h, for the isotope's tabulated quadrupole moment Q (Stone, IAEA, INDC(NDS)-0833, 2021). A site's number counts its element's sites in the structure's order.", "Spin–orbit coupling is left out, which can move the gradients at and beside Os. In our tests it moved some heavy elements' by next to nothing, and Bi's in Bi₂Se₃ by over half.", "We haven't compared a gradient at Os with measurement, so the known error doesn't cover it.", "The gradient at Os depends on how its open d shell is filled, which spin–orbit coupling, left out here, can change. In our tests on four salts of Fe with nearly degenerate d orbitals, the splittings were mostly 1.6 to 3 times too large.", "Any hyperfine field from the 4f moments of Nd is left out.", "The remaining notes are on the crystal's structure and ground state.", "Nd is calculated as trivalent, with its 4f electrons held in the core, so their moment and levels are left out. Its PAW file is pslibrary's, regenerated with an added f projector that was set by agreement with VASP.", "The ground state's band edges weren't searched for again with spin–orbit coupling, so its gap with that may be too wide. The ground state's two gaps alone don't show whether spin–orbit coupling has inverted the bands.", "The ground state's values with spin–orbit coupling are our DFT code's without it, plus the changes that VASP finds in r²SCAN, since our DFT code can't add it with our PAW files that hold 4f electrons in the core.", "The magnetic orders were compared without spin–orbit coupling, which is strong on Os, and can change which is lowest.", "r²SCAN can choose the wrong magnetic order, or give one to a crystal that really has none."], "caution": "Some of these results are doubtful; see the notes after them.", "structure": {"cell": {"a": 8.961}, "sites": [["Nd", "8c", 0.1581, 0.1581, 0.1581], ["Os", "12e", 0.3644, 0.5, 0], ["O", "2a", 0, 0, 0], ["O", "12d", 0.3211, 0, 0], ["O", "24f", 0.0267, 0.3406, 0.7179]], "relaxed_in": "r²SCAN", "starting_structure": "a measured one from the Crystallography Open Database"}, "values": {"sites": {"Nd": {"Vzz_1e21_V_per_m2": null}, "Os": {"Vzz_1e21_V_per_m2": -20.9, "asymmetry": 0.88, "Vzz_axis": "along ⟨100⟩ (towards a neighbouring O)", "isotope": "189Os", "quadrupole_coupling_size_MHz": 436, "highest_NQR_line_MHz": 244}, "O1": {"Vzz_1e21_V_per_m2": 0.028, "asymmetry": 0.02, "isotope": "17O", "quadrupole_coupling_size_MHz": 0.018, "highest_NQR_line_MHz": 0.005}, "O2": {"Vzz_1e21_V_per_m2": -9.5, "asymmetry": 0.0, "isotope": "17O", "quadrupole_coupling_size_MHz": 5.88, "highest_NQR_line_MHz": 1.76}, "O3": {"Vzz_1e21_V_per_m2": 7.36, "asymmetry": 0.59, "isotope": "17O", "quadrupole_coupling_size_MHz": 4.56, "highest_NQR_line_MHz": 1.29}}}, "ground_state": {"method": "r²SCAN", "program": "our DFT code", "energy_above_hull_meV_per_atom": 2, "magnetic_order_without_4f_moments": "ferrimagnetic", "kind_of_order_is_decided_in_this_method": false}, "notes_on_the_results": {"notes": ["In 10²¹ V/m², Vzz comes out as +7.69 (asymmetry 0.16) at Nd. That isn't given as a value, since the 4f electrons are frozen as a round shell, which leaves out their own gradient.", "By Löwdin's projections in our DFT code, Os's d orbitals hold 5.92 electrons, and dxy + dx²−y² − (dxz + dyz)/2 − dz² is −0.22, with z along the axis of Vzz. These counts move charge from anions to cations, so they compare only between sites with like neighbours, and to about 0.03 electron. A positive imbalance makes Vzz more positive, but uneven p orbitals, which aren't counted, often outweigh it.", "The gradients are those of the magnetic state, whose order, uneven filling of the orbitals or slight distortion can give a site a gradient or an asymmetry that the structure's symmetry forbids. Where it makes a site's atoms differ, the largest is given. Vzz runs from −20.9 to −18.9 at Os, from −9.50 to −8.81 at O2 and from +7.13 to +7.36 at O3. An NQR line leaves out the hyperfine field of that order, which would split it.", "Where the asymmetry is near 1, Vzz's sign and axis say little.", "The remaining notes are on the crystal's structure and ground state.", "The magnetic order is undecided, since the lowest states are too close to rank with confidence.", "In its magnetic order, a distortion shifts atoms by up to 0.02 Å, which is averaged out in the structure that is given.", "Without a U, the gap in r²SCAN of a compound with moments on an open d shell can be several times too narrow."]}, "run_times": {"this_property": ["Our DFT code, r²SCAN single point with electric field gradients (29 atoms, 256 k-points, spin-polarised): 1.9 min on 16 vCPUs (Intel Xeon).", "Our DFT code, r²SCAN single point with electric field gradients on a coarser k-mesh as a check (29 atoms, 192 k-points, spin-polarised): 69 s on 16 vCPUs (Intel Xeon).", "Our DFT code, r²SCAN single point (29 atoms, 256 k-points, spin-polarised): 1.9 min on 16 vCPUs (AMD EPYC).", "Together these used 80 vCPU-minutes."]}}